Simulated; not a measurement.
{"formula": "Ca3Al2O6", "space_group": "I4/mmm", "property": "orbital make-up of the electronic states", "method": {"name": "r²SCAN, with Löwdin's projections of the states", "program": "our DFT code", "known_error": "In our tests on 61 crystals, our DFT code and VASP agreed within 0.05 eV on a centre and 1 point on a share nine times in ten, but another choice of orbitals often changes a share by 10 to 60% of itself, and typically moves a centre by 0.1 eV, or by 0.3 for an early metal's d and 0.7 for a metal's p."}, "notes": ["Our DFT code projects the states on free atoms' orbitals, made orthogonal by Löwdin's method, and our own script averages over energy, so counts and shares are approximate.", "A shell's centre is the mean energy of the middle 80% of its filled states, over all its element's atoms, and its marks are the means around their 10% and 90% points. Its count includes its share of the bonds, so a formally empty shell has one too.", "What a shell has below the lowest energy that is counted, as in the 2s bands of N, O and F, is left out, so its count can be short.", "Energies are from the valence-band top, and states are counted down to −12 eV. A shell may have gaps between its marks, so its centre is a mean and needn't be a level. Weight in a distant band can pull a mark far out, and the centre too.", "The shares of the highest filled and the lowest empty state are means over any states that are degenerate with them. Those within 0.3 eV can differ, since a flatter band nearby can outweigh that state.", "The rest of the states lies in shells that aren't named, such as most elements' outer s, or in no orbital, as between the atoms. At the lowest empty state it is so large that the named shells are a poor description. Most metals' empty p shells aren't projected on, so their neighbours' counts and shares take in part of that weight.", "The empty d shell of Ca is projected on for the shares, and not for the counts.", "The d shell of Ca is wide enough to take in part of the neighbours' states, so its weight in the filled states can be too high.", "The remaining notes are on the crystal's structure and ground state.", "The gap in r²SCAN is typically 20 to 30% too narrow, by our tests."], "values": {"filled_shells": {"Al 3p": {"electrons_per_atom": 0.7, "centre_eV": -4.37, "lower_mark_eV": -5.9, "upper_mark_eV": -2.8}, "O 2p": {"electrons_per_atom": 5.3, "centre_eV": -2.87, "lower_mark_eV": -5.2, "upper_mark_eV": -1.3}}, "shares_within_0.3_eV_of_the_valence_band_top_percent": {"O 2p": 96, "Ca 3d": 3, "the rest": 1}, "shares_within_0.3_eV_of_the_conduction_band_bottom_percent": {"Ca 3d": 44, "Al 3p": 18, "O 2p": 14, "the rest": 24}, "shares_of_the_highest_filled_state_percent": {"O 2p": 99, "Ca 3d": 1, "the rest": 1}, "shares_of_the_lowest_empty_state_percent": {"Ca 3d": 23, "O 2p": 9, "Al 3p": 7, "the rest": 61}}, "structure": {"cell": {"a": 3.655, "c": 18.892}, "sites": [["Ca", "2a", 0, 0, 0], ["Ca", "4e", 0, 0, 0.1829], ["Al", "4e", 0, 0, 0.3975], ["O", "4e", 0, 0, 0.3031], ["O", "8g", 0, 0.5, 0.0832]], "relaxed_in": "r²SCAN", "starting_structure": "a calculated one from the Open Quantum Materials Database"}, "ground_state": {"method": "r²SCAN", "program": "our DFT code", "energy_above_hull_meV_per_atom": 42, "magnetic_order": "none"}, "run_times": {"this_property": ["Our DFT code, r²SCAN single point with density of states, 2 runs (11 atoms, 7×7×7 k-mesh, 16×16×16 k-mesh for the density of states): 10 to 13 s each on 16 vCPUs (AMD EPYC).", "Of these, the runs added for the analysis of the shells (methods run: r²SCAN) used 3.5 vCPU-minutes.", "Of these, the runs added for the analysis of the band edges (methods run: r²SCAN) used 2.7 vCPU-minutes.", "A calculation may also rest on runs that weren't added for it."]}}